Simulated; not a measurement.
{"capacitor": "A film of polar (Pca2₁) Hf₀.₅Zr₀.₅O₂ (001), 8 cation planes thick, at +2% strain, between W(110) electrodes", "model": "It's a periodic stack at 0 K, which starts as one domain with abrupt, coherent interfaces, though the search may move their outermost anions. One slab of the electrode joins the film's top to the next image's bottom, which shorts the capacitor. The cell's area is 82.4 Å², each plane has 6 of the film's cations, and the electrodes are strained onto it. The alloy is one ordered arrangement, with the same composition in every layer, so its gap can differ from a random alloy's. The strain is biaxial, and counted from the stress-free polar bulk. Below, the bulk is a crystal that is held at the film's lattice in the plane, and relaxed across it. Unless a change is named, the film starts stoichiometric, with each face ending in half of a plane of O, one for each outermost cation. Polarisation is counted from the cubic fluorite's, with every O kept between its two planes of cations.", "method": "Plane-wave PAW DFT in VASP 6.6.1 at 520 eV, with 2 irreducible k-points, Gaussian smearing of 0.15 eV and no spin. For each face the learned potential PET-MAD proposed structures, from a basin-hopping search of the registry and the outermost atoms' places, at one orientation of the electrode. Where it found several low ones, they were ranked by three DFT steps each, in a film of 6 cation planes whose middle was held as in the bulk. The whole stack's atoms and its third cell vector were then relaxed in r²SCAN+rVV10, with PET-MAD proposing the steps. Every other method is a single point on that structure. A barrier is the distance from the Fermi level to the film's band edge, extrapolated to its outermost cations along the straight line of the electrostatic potential at its middle's atoms, whose slope is the field. In a polar (001) fluorite that line is fitted with a tail from each face, which falls to 31% a plane, so its field is the one that the middle would have without the faces' distortions. r²SCAN+rVV10's edges are those of a crystal that repeats the film's middle, on a Γ-centred mesh and without spin–orbit coupling. Each other method's edges are those, moved by its difference from r²SCAN+rVV10 in the bulk. r²SCAN+rVV10, PBEsol, LDA and RPBE, whose gaps are too small, are each self-consistent in the whole stack, as is TASK, whose gap is wider. The values with HSE06's edges keep r²SCAN+rVV10's potential and Fermi level in the stack. The polarisation is the Berry phase of the crystal that repeats the middle, and the displacement field adds the electrons' response to the film's field, by PBEsol's optical permittivity. A layer's offset is null where it lacks a fifth or more of the bulk's anions. A contact is a pair within 1.2 times the sum of its covalent radii, and isn't a bond where anions lie between two metals.", "known_errors": "These ideal interfaces miss our marks against measured ones, which are rough, oxidised and full of defects. Our 52 barriers with HSE06's edges are a mean of 0.6 eV (28%) off, counting three that we couldn't calculate as wholly wrong, and their changes between electrodes 0.47 eV (94%), with 71% of signs right. In GaN the Fermi level always came out too near the valence band, by up to 1.2 eV. In our own tests, HSE06 in the whole stack differed from its edges alone by a mean of 0.15 eV, and by up to 0.7 (25%). An electrode twice as thick moved two stacks' barriers by up to 0.07 eV (3%), and Quantum ESPRESSO matched VASP's PBEsol barriers to a mean of 0.01 eV (under 1%). The barriers' changes on switching also miss our mark. Eight are a mean of 0.7 eV (130%) from measured ones, which is worse than guessing no change. SrRuO₃'s screening length on BaTiO₃ is 2.1 and 3.4 times two measured ones. An electrode twice as thick moved two stacks' changes by 0.05 eV (14 and 10%). Faces of nearly the same energy can have very different barriers, and the search can miss a lower one. Between HfO₂, Hf₀.₅Zr₀.₅O₂ and ZrO₂ on one electrode, beyond the usual shift between those films, 30% of the barriers differed by over 0.25 eV (14% of their mean), and the worst by 2.5 eV, which can reverse the change on switching. So such a difference may come from the face that was found, and not from the film or electrode.", "numerical_checks": "The relaxation took 8 DFT points, and left a largest force of 0.044 eV/Å. With the faces' tails fitted, r²SCAN+rVV10's voltage across the film, as the top's barrier less the bottom's, is 0.63 V, where a plain line gives 0.35. A single point with spin ended with no moment over 0.05 µB. A finer k-mesh moves PBEsol's barriers by up to 0.006 eV (0.2% of its gap), and the voltage across the film from 0.598 to 0.605 V (by 1%).", "the_film's_bulk": {"lattice": "held at the film's in the plane", "atoms_in_its_cell": 12, "that_cell's_r²SCAN+rVV10_edges_A": [5.35, 5.136, 4.998], "angles_deg": [90.0, 90.0, 90.0], "gaps_eV": {"r²SCAN+rVV10": 4.55, "PBEsol": 4.0, "LDA": 3.95, "RPBE": 4.11, "TASK": 5.29, "HSE06": 5.71}, "the_polar_phase's_r²SCAN+rVV10_polarisation_across_the_film_uC_per_cm2": 47.4, "its_PBEsol_optical_permittivity": 5.21}, "the_electrodes": {"crystal": "bcc W", "face": "W(110)", "r²SCAN+rVV10_bulk_a_b_c_A": [3.153, 3.153, 3.153], "principal_strains_to_fit_the_film_percent": [4.2, 2.3], "atomic_planes": 5, "atoms_in_its_first_plane": {"W": 11}}, "on_switching": {"about": "The downward state is the upward one inverted. Each polarity has its own lowest interfaces, so these include any change in their bonding or registry, which a real electrode may not follow. The effective screening length is ε₀ times the barrier's change over the displacement field's, and is negative where that bonding outweighs the imperfect screening.", "either_electrode": {"electron_barrier_with_the_polarisation_pointing_away_less_towards_it_eV": {"r²SCAN+rVV10": -0.63, "PBEsol": -0.6, "LDA": -0.59, "RPBE": -0.61, "TASK": -0.68, "the_methods_agree_in_sign": "yes", "PBEsol_on_a_finer_k-mesh": -0.6}, "r²SCAN+rVV10_effective_screening_length_A": -0.05}}, "polarised_upwards": {"outcome": "It stays polar, with 114% of the bulk's polarisation across its middle.", "between_the_outermost_cation_planes_A": 17.33, "barriers_at_the_bottom_and_top_eV": {"HSE06's edges on r²SCAN+rVV10's line-up": {"for_electrons": [1.85, 2.48], "for_holes": [3.86, 3.23]}, "r²SCAN+rVV10": {"for_electrons": [1.42, 2.05], "for_holes": [3.13, 2.5]}, "PBEsol": {"for_electrons": [1.18, 1.78], "for_holes": [2.81, 2.22]}, "LDA": {"for_electrons": [1.13, 1.72], "for_holes": [2.81, 2.23]}, "RPBE": {"for_electrons": [1.23, 1.84], "for_holes": [2.87, 2.26]}, "TASK": {"for_electrons": [1.74, 2.41], "for_holes": [3.55, 2.87]}, "PBEsol_on_a_finer_k-mesh": {"for_electrons": [1.18, 1.78], "for_holes": [2.82, 2.21]}}, "upward_field_in_the_film_MV_per_cm": {"r²SCAN+rVV10": 3.6, "PBEsol": 3.4, "LDA": 3.4, "RPBE": 3.5, "TASK": 3.9}, "r²SCAN+rVV10_in_the_middle": {"upward_polarisation_of_its_structure_at_no_field_uC_per_cm2": 53.9, "upward_displacement_field_uC_per_cm2": 55.6, "strain_across_the_film_percent": -0.4}, "r²SCAN+rVV10_cation_planes_from_the_bottom": {"height_A": [0.0, 2.45, 4.95, 7.44, 9.94, 12.42, 14.89, 17.33], "cations'_offset_above_their_layer's_anions_A": [null, 0.29, 0.3, 0.3, 0.31, 0.31, 0.31, null], "that_offset_in_the_bulk_A": [0.27, 0.27, 0.27, 0.27, 0.27, 0.27, 0.27, 0.27], "states_at_the_Fermi_level_per_eV_and_cation": [0.12, 0.0069, 0.00038, 3.7e-05, 7.9e-05, 0.00082, 0.011, 0.25], "cations'_mean_Bader_charge_e": [2.43, 2.67, 2.67, 2.67, 2.67, 2.67, 2.66, 2.29]}, "r²SCAN+rVV10_interfaces": {"bottom": {"outermost_cations_to_the_electrode's_first_plane_A": 2.77, "that_plane's_buckling_A": 0.22, "outermost_non-metals'_heights_beyond_those_cations_A": {"O": [1.15, 1.2, 1.23, 1.38, 1.42, 1.48]}, "contacts_from_the_film_to_the_electrode": [{"pair": "O–W", "per_nm2": 18.2, "shortest_and_mean_A": [2.06, 2.18]}, {"pair": "Hf–W", "per_nm2": 14.6, "shortest_and_mean_A": [2.92, 3.52]}, {"pair": "Zr–W", "per_nm2": 13.3, "shortest_and_mean_A": [2.93, 3.41]}], "Bader_charge_of_the_electrode's_nearer_half_e_per_nm2": 3.24, "outermost_non-metals'_mean_Bader_charges_e": {"O": -1.25}, "search": "PET-MAD relaxed 192 structures, and DFT tried 4. In J/m² over the chosen one they had 0.00, 0.04, 0.04, 0.09 in r²SCAN+rVV10, roughly, and 0.00, 0.02, 0.03, 0.07 on PET-MAD."}, "top": {"outermost_cations_to_the_electrode's_first_plane_A": 2.54, "that_plane's_buckling_A": 0.34, "outermost_non-metals'_heights_beyond_those_cations_A": {"O": [0.3, 0.34, 0.44, 0.45, 0.49, 0.89]}, "contacts_from_the_film_to_the_electrode": [{"pair": "O–W", "per_nm2": 8.5, "shortest_and_mean_A": [2.02, 2.09]}, {"pair": "Zr–W", "per_nm2": 13.3, "shortest_and_mean_A": [2.81, 3.2]}, {"pair": "Hf–W", "per_nm2": 13.3, "shortest_and_mean_A": [2.85, 3.25]}], "Bader_charge_of_the_electrode's_nearer_half_e_per_nm2": -0.03, "outermost_non-metals'_mean_Bader_charges_e": {"O": -1.26}, "search": "PET-MAD relaxed 192 structures, and DFT tried 4. In J/m² over the chosen one they had 0.00, 0.05, 0.04, 0.12 in r²SCAN+rVV10, roughly, and 0.00, 0.05, 0.06, 0.09 on PET-MAD."}}, "r²SCAN+rVV10_structure": {"formula": "O96Hf24Zr24W55", "cell_A": [[5.35, 0.0, 0.0], [0.005, 15.407, 0.0], [0.555, 3.195, 31.251]], "only_these_atoms_are_printed": "those from 0.7 Å inside the outermost cations' planes to 3.7 Å outside", "atoms_x_y_z_A": "W 3.49 8.26 -2.88; W 2.18 1.32 -2.87; W 0.70 9.84 -2.87; W 5.09 15.41 -2.84; W 3.97 5.67 -2.83; W 1.56 4.32 -2.72; W 1.03 6.98 -2.72; W 3.06 11.09 -2.70; W 2.53 13.84 -2.69; W 4.49 2.69 -2.67; W 0.05 12.45 -2.67; O 1.39 15.36 -1.48; O 4.37 14.05 -1.42; O 3.42 4.23 -1.38; O 0.69 8.57 -1.23; O 3.36 9.45 -1.20; O 0.58 3.42 -1.15; Zr 2.45 2.65 -0.05; Hf 5.10 10.14 -0.04; Zr 2.43 7.80 -0.03; Hf 5.15 5.08 -0.01; Zr 2.51 12.79 0.05; Hf 5.18 15.37 0.09; O 0.73 11.86 0.62; O 3.43 0.95 0.64; O 3.43 6.10 0.66; Hf 5.33 2.53 17.29; Hf 0.09 12.94 17.31; Zr 2.78 5.22 17.32; Zr 2.72 15.31 17.34; Hf 0.14 7.82 17.34; Zr 2.85 10.05 17.41; O 2.08 7.13 17.63; O 4.77 5.94 17.68; O 0.80 0.72 17.77; O 3.42 1.78 17.79; O 4.17 11.49 17.83; O 1.48 11.58 18.23; W 2.14 7.43 19.72; W 4.93 5.88 19.73; W 0.72 0.34 19.75; W 3.27 1.84 19.80; W 1.34 13.00 19.87; W 4.12 11.60 19.88; W 1.53 10.16 19.89; W 4.50 8.78 19.90; W 3.71 14.38 19.92; W 2.62 4.56 20.05; W 0.23 3.21 20.06"}}, "run_times": ["r²SCAN+rVV10 relaxation of the film's bulk crystal in VASP, 2 runs (12 atoms): 898 to 974 s each on 32 vCPUs (AMD EPYC).", "r²SCAN+rVV10, PBEsol, LDA, RPBE, TASK band edges of the film's bulk crystal in VASP (12 atoms): 110 s on 32 vCPUs (Intel Xeon).", "HSE06 band edges of the film's bulk crystal in VASP (12 atoms): 2,811 s on 32 vCPUs (AMD EPYC).", "r²SCAN+rVV10 Berry phases and PBEsol optical permittivity of the film's bulk crystal in VASP (12 atoms): 1,101 s on 32 vCPUs (AMD EPYC).", "r²SCAN+rVV10 relaxation of an electrode's bulk crystal in VASP (2 atoms): 181 s on 16 vCPUs (AMD EPYC).", "search for an interface's structure with the learned potential PET-MAD, 2 runs (127 atoms): 634 to 1,038 s each on 32 vCPUs (AMD EPYC).", "first relaxation of a capacitor with the learned potential PET-MAD, 8 runs (163 to 199 atoms): 28 to 74 s each on 8 vCPUs (AMD EPYC).", "r²SCAN+rVV10 relaxation of a capacitor in VASP, with steps from PET-MAD, 8 runs (163 to 199 atoms): 1,290 to 4,517 s each on 32 vCPUs (AMD EPYC, Intel Xeon).", "r²SCAN+rVV10 single point of a capacitor in VASP, with Bader charges by critic2 (199 atoms): 1,531 s on 32 vCPUs (Intel Xeon).", "PBEsol, LDA, RPBE single points of a capacitor in VASP (199 atoms): 1,554 s on 32 vCPUs (Intel Xeon).", "PBEsol single point of a capacitor in VASP (199 atoms): 1,382 s on 32 vCPUs (AMD EPYC).", "r²SCAN+rVV10 single point of a capacitor with spin in VASP (199 atoms): 3,341 s on 32 vCPUs (AMD EPYC).", "TASK single point of a capacitor in VASP (199 atoms): 1,999 s on 32 vCPUs (AMD EPYC).", "r²SCAN+rVV10 band edges and Berry phase of a crystal that repeats the film's middle in VASP (12 atoms): 105 s on 32 vCPUs (AMD EPYC)."]}